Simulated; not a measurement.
{"formula": "InSb", "space_group": "F-43m", "property": "a dopant's or impurity's charge states, levels and formation energy", "of": {"defect": "S on Sb's site"}, "series": ["Guests on Sb's site in InSb (F-43m)", "S on Sb's site in different crystals"], "results": {"r²SCAN+rVV10": {"method": {"name": "r²SCAN+rVV10 supercell at one k-point, searched from several starting structures in PBEsol, corrected for its size, and set against HSE06's band edges, with the energies of the states that are stable or nearly so from a larger supercell of 128 atoms at four k-points", "program": "VASP 6.6.1 for the supercells and the alignment of the band edges, and our DFT code for the host's permittivities, gap in HSE06 and competing phases, with our own scripts for the search, the relaxations and the size correction", "known_error": "As it's run here, 16 levels of single donors were 0.12 eV from measured ones on average, or 39% of their mean depth. It gave no value for 4 more, which may be the harder ones. For impurities of all sorts it missed our pass mark in Ge, since it lacked over a fifth of the levels and it often mistook the change from one guest to another: 29 levels were 24% of the gap off on average, and mostly too high. The tests of the method as it's run here weren't blind: the calculation, and our rules for which values count, were refined after results on those cases had been seen, though nothing was fitted to them. With earlier builds and no larger supercell, a blind test missed our pass mark on 20 donors, whose depths were 0.15 eV from measured ones on average (75% of the mean depth). Formation energies were checked only for 8 interstitial 3d metals in Si, and were 0.43 eV (16%) from measured ones on average, and mostly too low.", "formation_energies": "They are VASP's, all lowered by 0.04 eV, which is our DFT code's difference from it on single points at a charge of +1, each with its own elements. That is because VASP's PAW files here are lighter."}, "values": {"host_band_gap_in_HSE06_eV": 0.36, "stable_charges": [1, 0], "further_charges_may_be_stable": true, "transition_levels": [{"charges": "+1/0", "rests_on": "a hydrogen-like model with r²SCAN's band mass", "above_valence_band_eV": 0.36, "below_conduction_band_eV": 0.0, "kind": "shallow donor"}], "formation_energy_with_fermi_level_at_valence_band_top_eV": {"+1": 0.23, "0": 0.58}, "formation_energy_with_fermi_level_in_mid_gap_eV": 0.41, "growth_for_these_energies": {"favours_the_defect": "most", "chemical_potentials_from_elements_at_0_K_eV": {"S": -1.04, "Sb": -0.03}, "in_equilibrium_with": ["solid InS from the Materials Project"]}}, "bader_charges": {"method": "Bader's partition of r²SCAN+rVV10's density in our DFT code, on VASP's structures and spins, in units of e. They are usually much smaller than formal charges.", "by_the_cell's_charge": {"+1": {"guest": -0.97, "atom_that_it_replaces": -0.53, "nearest_neighbours": [{"element": "In", "count": 4, "mean_charge": 0.69, "in_the_perfect_crystal": 0.53}]}}}, "second_code": {"method": "Our DFT code repeated the stable states in r²SCAN+rVV10 as single points on VASP's structures and spins, with its own PAW files and its own energies of the elements. It then searched each for a lower electronic state, with the spin free and the atoms held. The structures, the band edges, any change in a larger supercell and any hydrogen-like estimate are taken from the first calculation, so those aren't checked.", "formation_energy_from_the_elements_in_mid_gap": {"VASP_eV": -0.56, "dft_eV": -0.6, "difference_as_percent": -7.0}, "search_by_charge": {"+1": "It found no state more than 0.05 eV lower."}}}, "HSE06": {"method": {"name": "HSE06 supercell at one k-point, with the atoms relaxed from where r²SCAN+rVV10 left them after a search in PBEsol, and corrected for its size, with r²SCAN+rVV10's changes of energy in a larger supercell of 128 atoms at four k-points", "program": "Our DFT code, after the semilocal runs in VASP 6.6.1, with our own scripts for the search, the relaxations and the size correction", "known_error": "As it's run here, 19 levels of single donors were 0.10 eV from measured ones on average, or 32% of their mean depth. It gave no value for 1 more, which may be the harder ones. For impurities of all sorts it missed our pass mark in Ge, since it lacked over a fifth of the levels and it often mistook the change from one guest to another: 30 levels were 24% of the gap off on average, and mostly too high. The tests of the method as it's run here weren't blind: the calculation, and our rules for which values count, were refined after results on those cases had been seen, though nothing was fitted to them. With an earlier build of VASP, no larger supercell and the atoms held, a blind test missed our pass mark on 20 donors, whose depths were 0.13 eV from measured ones on average (59% of the mean depth)."}, "values": {"host_band_gap_eV": 0.36, "stable_charges": [1, 0], "further_charges_may_be_stable": true, "transition_levels": [{"charges": "+1/0", "rests_on": "a hydrogen-like model with r²SCAN's band mass", "above_valence_band_eV": 0.36, "below_conduction_band_eV": 0.0, "kind": "shallow donor"}]}}, "DD-RSH-CAM": {"method": {"name": "DD-RSH-CAM supercell at one k-point, with the atoms relaxed from where r²SCAN+rVV10 left them after a search in PBEsol, and corrected for its size, with r²SCAN+rVV10's changes of energy in a larger supercell of 128 atoms at four k-points", "program": "Our DFT code, after the semilocal runs in VASP 6.6.1, with our own scripts for the search, the relaxations and the size correction", "known_error": "As it's run here, 20 levels of single donors were 0.15 eV from measured ones on average, or 50% of their mean depth, and mostly too deep. For impurities of all sorts it missed our pass mark in Ge, since it lacked over a fifth of the levels and it often mistook the change from one guest to another: 30 levels were 23% of the gap off on average, and mostly too high. The tests of the method as it's run here weren't blind: the calculation, and our rules for which values count, were refined after results on those cases had been seen, though nothing was fitted to them. With an earlier build of VASP, no larger supercell and the atoms held, a blind test missed our pass mark on 17 donors, whose depths were 0.19 eV from measured ones on average (79% of the mean depth)."}, "values": {"host_band_gap_eV": 0.44, "stable_charges": [1, 0], "further_charges_may_be_stable": true, "transition_levels": [{"charges": "+1/0", "rests_on": "a hydrogen-like model with r²SCAN's band mass", "above_valence_band_eV": 0.44, "below_conduction_band_eV": 0.0, "kind": "shallow donor"}]}}}, "agreement": "The functionals r²SCAN+rVV10, HSE06 and DD-RSH-CAM agree that this defect can turn positive (a donor level), and that it is stable at a charge of +1 and 0. A level counts here however deep it is, and needn't dope the crystal. Further charges may be stable in each. The one level that can be compared is (+1/0): r²SCAN+rVV10, HSE06 and DD-RSH-CAM make it shallow by the same hydrogen-like model, and differ by under 1% of the gap. These results aren't independent: the hybrids start from r²SCAN+rVV10's structures and spins, or from each other's, and try no other charge, and r²SCAN+rVV10 takes HSE06's band edges.", "formation_energy_from_the_elements_in_mid_gap": {"about": "The guest comes from its element at 0 K, and any atom that it replaces returns to its own, so no compound limits their chemical potentials. The Fermi level is in the middle of HSE06's gap, and each method has its own lowest charge there. The elements have r²SCAN's structures and magnetic orders in each method, but for weak moments and moves worth under 0.05 eV, and any change that r²SCAN found in a larger supercell is added in each. Unless it's noted otherwise, the r²SCAN and rev-vdW-DF2 values are VASP's, shifted by our DFT code's difference from it on single points in r²SCAN. The HSE06 value comes from the same code and supercells as its levels, with no dispersion forces. The rev-vdW-DF2 value comes from single points in VASP on r²SCAN's structures and spins, at each charge within 0.5 eV of the lowest in r²SCAN. HSE06's and rev-vdW-DF2's formation energies haven't been checked against measurements.", "r²SCAN+rVV10": {"program": "VASP, shifted towards our DFT code", "charge": 1, "energy_eV": -0.6}, "HSE06": {"program": "our DFT code", "charge": 1, "energy_eV": -0.47, "by_charge_with_fermi_level_at_valence_band_top_eV": {"+1": -0.65}}, "rev-vdW-DF2": {"program": "VASP, shifted towards our DFT code", "charge": 1, "energy_eV": -0.76}, "agreement": {"on_the_sign": "they agree", "spread_eV": 0.29, "spread_as_percent_of_the_mean_size": 48}}, "explaining_quantities": {"about": "These are for the first supercell, and the charges that came out stable, except those whose energy is only an estimate. Each functional relaxes from the last one's structure, and stops once it's predicted to gain under 8 meV more (16 in r²SCAN, after its first step), so distances may be a few hundredths of an Å off its own minimum, or still the last one's. One k-point can split bonds that should be equal, by as much as 6% for a soft centre in a narrow gap, and so a splitting of that size doesn't show a real distortion. A guest's move off its site may be false too. Orbitals are Kohn–Sham ones at the supercell's one k-point, which misses the band edges, and count from that functional's own valence-band top with no correction for the cell's charge, so they aren't transition levels. The nearest atoms needn't all be bonded.", "host_band_edges_on_r²SCAN+rVV10's_structure_with_the_mean_potentials_aligned": {"r²SCAN+rVV10": {"valence_band_top_eV": 0.0, "conduction_band_bottom_eV": 0.11}, "HSE06": {"valence_band_top_eV": -0.2, "conduction_band_bottom_eV": 0.16}}, "host_static_permittivity_in_HSE06_principal_values": [16.0, 16.0, 16.0], "r²SCAN+rVV10": {"moments_and_shares": "within VASP's atomic spheres", "nearest_atoms_of_the_replaced_atom_Å": {"In": [2.82, 2.82, 2.82, 2.82]}, "by_charge": {"+1": {"no_atom_moved_in_this_functional": true, "nearest_atoms_Å": {"In": [2.7, 2.72, 2.75, 2.77]}, "guest_off_its_site_Å": 0.02, "largest_move_of_a_host_atom_Å": 0.11, "the_cell's_moment_μB": 0, "highest_filled_orbital": {"eV": -0.18, "percent_on_the_guest": 1}, "lowest_empty_orbital": {"eV": 0.71, "percent_on_the_guest": 11}}}}, "HSE06": {"moments_and_shares": "Hirshfeld's and Voronoi's, in our DFT code", "nearest_atoms_of_the_replaced_atom_Å": {"In": [2.82, 2.82, 2.82, 2.82]}, "by_charge": {"+1": {"no_atom_moved_in_this_functional": true, "nearest_atoms_Å": {"In": [2.7, 2.72, 2.75, 2.77]}, "guest_off_its_site_Å": 0.02, "largest_move_of_a_host_atom_Å": 0.11, "the_cell's_moment_μB": 0, "highest_filled_orbital": {"eV": -0.24, "percent_on_the_guest": 1}, "lowest_empty_orbital": {"eV": 1.06, "percent_on_the_guest": 10}}}}, "DD-RSH-CAM": {"moments_and_shares": "Hirshfeld's and Voronoi's, in our DFT code", "nearest_atoms_of_the_replaced_atom_Å": {"In": [2.82, 2.82, 2.82, 2.82]}, "by_charge": {"+1": {"no_atom_moved_in_this_functional": true, "nearest_atoms_Å": {"In": [2.7, 2.72, 2.75, 2.77]}, "guest_off_its_site_Å": 0.02, "largest_move_of_a_host_atom_Å": 0.11, "the_cell's_moment_μB": 0, "highest_filled_orbital": {"eV": -0.22, "percent_on_the_guest": 1}, "lowest_empty_orbital": {"eV": 1.06, "percent_on_the_guest": 10}}}}}, "structure": {"host": {"relaxed_in": "r²SCAN+rVV10", "relaxed_by": "our DFT code", "cell": {"a": 6.521}, "sites": [["In", "4a", 0, 0, 0], ["Sb", "4c", 0.25, 0.25, 0.25]], "starting_structure": "a measured one from the Crystallography Open Database"}, "defect_in_r²SCAN+rVV10": {"supercell_vectors_Å": [[9.781, 0.0, -9.781], [0.0, 9.781, -9.781], [9.781, 9.781, 0.0]], "the_16_nearest_atoms_from_the_guest_by_charge_Å": {"+1": [["In", -1.56, -1.55, -1.57], ["In", 1.58, -1.56, 1.58], ["In", 1.58, 1.6, -1.58], ["In", -1.59, 1.61, 1.59], ["Sb", -3.23, -3.22, 0.02], ["Sb", 0.02, -3.22, -3.23], ["Sb", 3.23, -3.22, -0.02], ["Sb", -0.02, -3.23, 3.24], ["Sb", 3.24, 0.0, -3.24], ["Sb", -3.24, 0.03, -3.24], ["Sb", -3.24, 0.0, 3.24], ["Sb", 3.25, 0.03, 3.25], ["Sb", 3.25, 3.26, 0.02], ["Sb", -0.02, 3.26, -3.25], ["Sb", -3.25, 3.26, -0.02], ["Sb", 0.02, 3.26, 3.25]]}}}, "notes": {"on all the methods": ["Charges from +1 to −1 were calculated, in a supercell of 54 atoms whose images lie 13.8 Å apart. There, at one mean-value k-point, away from Γ, VASP relaxed 13 defect structures with PBEsol, and then, with r²SCAN+rVV10, the best at each charge that the defect held. A relaxation stops, often at its first step in the second functional, once it is predicted to gain under 4 meV more in the first or 8 meV in the second (16 after its first step), and that gain is counted. One that runs out of steps may have up to 50 meV left. The size correction (after Kumagai and Oba) uses a static permittivity of 16.0, from our DFT code's perturbation theory with HSE06. That permittivity may not be converged. Of the structures in PBEsol, 4 began from random distortions, at a charge of +1. Where PBEsol left other forms near the best there, the lowest few were relaxed in r²SCAN+rVV10 too. That stage found no clearly lower state that is counted.", "At a charge of +1, it has 4 In at 2.70 to 2.77 Å, where Sb had 4 In at 2.82 Å.", "At a charge of −1 the extra electrons spread widely from each of the search's usual starting structures that settled in PBEsol, whose conduction band lies too low. So three distorted starting structures were relaxed again at a k-point where that band lies 0.62 eV higher. The lowest structure that kept those electrons localised wasn't the best at that charge back at the usual k-point. A DX centre isn't ruled out.", "With so narrow a gap in r²SCAN the bands are far from parabolic, so the band mass is rough, and so is a shallow level's depth.", "Only the nearest neighbours are listed, so longer bonds may be left out.", "Every value leaves out spin–orbit coupling.", "The host was relaxed with its symmetry kept. On a coarser k-mesh that both codes took, VASP's gap with the supercell's PAW files differs from our DFT code's in HSE06 by +0.021 eV (+5.8%), and in DD-RSH-CAM by +0.098 eV (+22.5%). The conduction-band bottom is set by our DFT code's gap, so depths below it from VASP's cells would change by as much against VASP's own.", "DD-RSH-CAM's share of exact exchange comes from the electronic permittivity in HSE06, since r²SCAN nearly closes the gap, and wasn't made self-consistent. Fitted to the screening in the random-phase approximation on r²SCAN's bands, its inverse range is 1.12 Å⁻¹.", "Spin–orbit coupling closes the host's gap in r²SCAN, or nearly does, and may invert its bands, so that gap's change may understate how far the edges move.", "The search can still miss a lower structure. In 91 settled defects of a random sample, twelve further random starting structures at each charge that they held lowered the least energy at some Fermi level by over 0.1 eV in 11, in r²SCAN's first supercell. The median of those falls was 0.4 eV (17% of the gap), and the largest 1.9 eV. Counting unstable charges too, 27 of 424 states fell by over 0.1 eV. This record's values include no such further random structures.", "To scale any error here, 0.1 eV is 28% of this crystal's gap in HSE06. The tests and other runs of ours that the methods' notes cite mostly used earlier builds of the programs."], "on r²SCAN+rVV10": ["Aligned by the mean electrostatic potential, HSE06's valence-band top lies 0.20 eV below r²SCAN+rVV10's, and its conduction-band bottom 0.05 eV above r²SCAN+rVV10's, whose gap is 0.11 eV with the supercell's settings. Spin–orbit coupling is left out, and may narrow that gap by up to a few tenths of an eV. Unless it is said below, a deep level stays put while those edges move, so its depth changes by that edge's shift.", "With r²SCAN+rVV10, VASP also relaxed the states that are stable or nearly so in a larger supercell, of 128 atoms whose images lie 18.4 Å apart, and corrected them likewise. That changed their energies by −0.07 eV at +1. In that cell they and the perfect crystal were last relaxed with four k-points in place of one, which by itself changed their energies by up to 0.01 eV. The results include those changes, while the structures are the first cell's. Any other charge takes the change of the nearest one that was repeated. Counting from the valence-band top, the first cell alone gave (+1/0) shallow, under 0.01 eV from the conduction-band bottom by a hydrogen-like model.", "The level (+1/0) is shallow: no deeper state of its electron was found by a search that began in PBEsol, and a hydrogen-like model with a calculated band mass of 0.045 free-electron masses binds it by under 0.01 eV.", "With the Fermi level at the valence-band top, the formation energy is 2.19 eV at a charge of −1. By these runs that charge is never stable, and in a larger cell the defect may not keep it.", "The chemical potentials rest on energies at 0 K in r²SCAN+rVV10, by our DFT code, of the elements, the host and any competing phases, each relaxed within its symmetry and searched for lower magnetic states in small cells. Those phases were picked from lists of known and predicted crystals by earlier calculations and learned potentials' estimates, so one may have been missed. Unmeasured cells that seem to be only the host with a little of the guest weren't counted.", "The formation energy depends only on the difference between the two chemical potentials, and other pairs may give the same."], "on HSE06": ["Our DFT code then relaxed the perfect cell and three of the defect's structures in HSE06, on the same lattice but without dispersion forces. The perfect cell's atoms hardly moved. The valence-band top is the perfect cell's highest level, moved by HSE06's step from its k-point to the true top, and the gap of 0.4 eV is HSE06's by our DFT code. Spin–orbit coupling is left out, and may narrow that gap by up to a few tenths of an eV.", "At each structure's end our DFT code searched for a lower electronic state, with the net spin free. The atoms were held in that search, so it can miss a state that is lower only once they have moved. For the states that count it found none more than 0.03 eV lower.", "With r²SCAN+rVV10, VASP also relaxed the states that are stable or nearly so in a larger supercell, of 128 atoms whose images lie 18.4 Å apart, and corrected them likewise. That changed their energies by −0.07 eV at +1. In that cell they and the perfect crystal were last relaxed with four k-points in place of one, which by itself changed their energies by up to 0.01 eV. HSE06 wasn't run in that cell, and its energies at those charges are given the same changes. Any other charge takes the change of the nearest one that was repeated.", "As the Fermi level rises through the gap, the defect's charge goes from +1 to 0. (+1/0) is shallow: no deeper state of its electron was found, and a hydrogen-like model with a calculated band mass of 0.045 free-electron masses binds it by under 0.01 eV. No negative state was found to be stable in the gap.", "Counting from the valence-band top, the study from r²SCAN+rVV10's energies, in the same gap, has (+1/0) shallow, under 0.01 eV from the conduction-band bottom by a hydrogen-like model.", "The defect's own relaxation in HSE06 gained 0.00 eV at +1, 0.00 eV at 0 and 0.00 eV at −1.", "A shallow level's depth isn't the hybrid's own, since the model takes the mass and permittivity that the study in r²SCAN used."], "on DD-RSH-CAM": ["Our DFT code then relaxed the perfect cell and three of the defect's structures in DD-RSH-CAM, on the same lattice but without dispersion forces. The perfect cell's atoms hardly moved. The valence-band top is the perfect cell's highest level, moved by DD-RSH-CAM's step from its k-point to the true top, and the gap of 0.4 eV is DD-RSH-CAM's by our DFT code. Spin–orbit coupling is left out, and may narrow that gap by up to a few tenths of an eV. DD-RSH-CAM's share of exact exchange falls from 100% at short range to 7% at long range, which is the inverse of the crystal's electronic permittivity, and is half way between at 0.4 Å.", "At each structure's end our DFT code searched for a lower electronic state, with the net spin free. The atoms were held in that search, so it can miss a state that is lower only once they have moved. For the states that count it found none more than 0.03 eV lower.", "With r²SCAN+rVV10, VASP also relaxed the states that are stable or nearly so in a larger supercell, of 128 atoms whose images lie 18.4 Å apart, and corrected them likewise. That changed their energies by −0.07 eV at +1. In that cell they and the perfect crystal were last relaxed with four k-points in place of one, which by itself changed their energies by up to 0.01 eV. DD-RSH-CAM wasn't run in that cell, and its energies at those charges are given the same changes. Any other charge takes the change of the nearest one that was repeated.", "As the Fermi level rises through the gap, the defect's charge goes from +1 to 0. (+1/0) is shallow: no deeper state of its electron was found, and a hydrogen-like model with a calculated band mass of 0.045 free-electron masses binds it by under 0.01 eV. No negative state was found to be stable in the gap.", "Counting from the valence-band top, the study from r²SCAN+rVV10's energies, in HSE06's gap of 0.4 eV, has (+1/0) shallow, under 0.01 eV from the conduction-band bottom by a hydrogen-like model.", "The defect's own relaxation in DD-RSH-CAM gained 0.00 eV at +1, 0.00 eV at 0 and 0.01 eV at −1.", "A shallow level's depth isn't the hybrid's own, since the model takes the mass and permittivity that the study in r²SCAN used."]}, "run_times": ["HSE06 single point, with a search for lower states, in our DFT code (54 atoms): 195 s on 8 vCPUs (AMD EPYC).", "HSE06 relaxation, with a search for lower states, in our DFT code, 4 runs (54 atoms): 96 to 738 s each on 8 vCPUs (AMD EPYC, Intel Xeon).", "HSE06 band edges of the host in our DFT code (2 atoms): 6 s on 16 vCPUs (AMD EPYC).", "DD-RSH-CAM single point, with a search for lower states, in our DFT code (54 atoms): 255 s on 8 vCPUs (AMD EPYC).", "DD-RSH-CAM relaxation, with a search for lower states, in our DFT code, 4 runs (54 atoms): 141 to 2,364 s each on 8 vCPUs (AMD EPYC, Intel Xeon).", "DD-RSH-CAM band edges of the host in our DFT code (2 atoms): 6 s on 16 vCPUs (AMD EPYC).", "HSE06 single point of a reference in our DFT code, 2 runs (2 to 32 atoms): 18 to 44 s each on 8 vCPUs (AMD EPYC).", "r²SCAN+rVV10 single point, with a search for lower states, in our DFT code, 2 runs (54 atoms): 42 to 46 s each on 8 vCPUs (AMD EPYC).", "r²SCAN+rVV10 single point of a reference in our DFT code, 2 runs (2 to 32 atoms): 5 to 8 s each on 8 vCPUs (Intel Xeon)."]}